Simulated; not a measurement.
{"film": "amorphous In₂O₃", "defect": "an oxygen vacancy", "method": "Plane-wave PAW DFT in VASP 6.6.1, with the potentials In_d, Ga_d_GW, Zn, O and H, at 450 eV, in a periodic amorphous cell of about 72 metal atoms, made self-consistent at the one k-point (¼, ¼, ¼). Each run begins with a rough one in PBEsol, which in a charged cell gives a BRMIX warning, as it starts from neutral atoms. Every run is a single point at a structure that r²SCAN relaxed in our DFT code, in a cell that a learned potential had quenched. A defect's structure is a minimum from a search about one site. It needn't be the lowest there, nor its charge the stable one. The cell has one defect for about 100 O, and a uniform background cancels any charge. Its O are matched to the perfect film's by the least movement, which also names any vacant site, and a distance from the defect is from the nearest of that site and its H. The O K edge is the absorption of X-rays by one O's 1s electron, in the dipole approximation, as the mean of three polarisations. The cell is made self-consistent, without spin, with a whole 1s electron or half of one taken from that O and from the cell, in the meta-GGA r²SCAN or LAK. With that density held, the empty levels are found at four special k-points. A line's energy is its level, plus the cost in total energy of the whole hole in the same functional, plus one constant for each method, which puts crystalline ZnO's highest peak at 537.6 eV, the median of seven published spectra, which span 1.1 eV. Lines are Gaussians, 1 eV wide at half height, and there are no vibrations or excitations of a second electron. Everything is for 528 to 548 eV. The edge is where the cross-section first reaches 0.25 Mb, the mean energy is weighted by it, and a peak is a maximum that stands out by 3% of the highest. An initial-state shift is the depth of r²SCAN's 1s level with no hole, less the mean in the perfect cell. For that, the levels of the half of the atoms that lie furthest from the defect are aligned with the perfect cell's. The O is the hydroxyl's, or at a vacancy the one within 4 Å whose level the vacancy changes most, up or down. It's compared with the O at the same site of the perfect film. A film's spectrum would be the mean over all its O. The initial-state shifts aren't corrected for the charged defect's periodic images or background. In, Ga and Zn count as bonded to O within 2.65, 2.35 and 2.5 Å, and to H within 2.45, 2.2 and 2.25, and H to O within 1.3.", "film's_making": "The film is modelled by 7 cubic, periodic and stoichiometric cells of 180 atoms, with no surface and no hydrogen of their own. A learned potential cooled each from a melt, at 30 K/ps from 1,900 to 700 K, at no pressure. Most compositions were cooled more slowly, but those like this one then tend to crystallise. 5 more of this film's cells were dropped for beginning to crystallise. r²SCAN relaxed the cells to zero pressure, though a cube keeps a shear stress of about 1 GPa, and aged them: it put a vacancy (neutral, and +2) or a proton at each O, or a hydride beside each metal atom, relaxed, undid that and relaxed again, and kept any form that was over 0.04 eV lower with no O–O or metal–metal bond. A wider search can still find lower ones. A sputtered or ALD film isn't made so, and its structure may differ.", "known_errors": "At three sites in r²SCAN with a whole hole, a 3×3×3 mesh in place of the four k-points changed the cross-section by 1% on average, and moved the edge and peaks by at most 0.1 eV, though a faint peak can come or go. No larger cell was tried, and no second code has repeated a spectrum.", "lab_check": "Six measured peaks of crystalline β-Ga₂O₃, In₂O₃ and Mg(OH)₂ were compared with our nearest ones. On the scale that we had fixed beforehand, from the highest peaks of ZnO and MgO, r²SCAN's with a whole hole were 1.0 eV off on average, or 30% of the peaks' spacing, which misses our bar of 15%. That matched different peaks of MgO, so after seeing the spectra we set the scale here on ZnO alone. On it the miss is 0.5 eV (15%) with a whole hole in either functional, which is no fresh test. Half a hole does as well on the oxides, but gives no separate first peak in the hydroxide. The heights weren't checked, and we found no measured spectrum of a film like these or of a defect.", "series": "O K edges: oxygen vacancies in amorphous In₂O₃", "cell": {"name": "cell 7, site 157", "atoms_with_no_defect": "In72 O108", "side_Å": 13.59, "film's_density_g/cm³": 6.77}, "charge": "+2", "metals_about_the_vacant_site_in_the_perfect_film": "In3", "atoms_within_4_Å_of_the_defect_or_described_below,_by_their_numbers_in_this_cell,_xyz_in_Å": "the vacant site: 0.00 0.00 0.00; O 83: -0.41 1.49 -0.61; In 50: 0.33 1.94 1.21; In 35: -2.11 0.56 -1.06; O 81: -2.68 -0.84 0.30; O 128: -0.84 1.15 2.72; O 148: 2.31 -1.72 1.41; In 25: -1.86 -2.05 1.77; O 79: 2.13 1.42 2.10; O 96: 1.01 0.72 -3.08; In 56: 0.70 2.54 -2.11; O 103: 1.69 3.10 -0.24; O 173: -1.97 0.13 -3.05; O 163: -0.95 -3.63 0.56; O 144: -0.47 -1.98 3.27; O 139: 0.04 -2.61 -2.97; In 24: 3.16 -2.42 -0.30", "about_this_form": ["The film doesn't go back once this defect is undone, so its changes include a lasting rearrangement."], "O": "atom 81", "is": "the most changed O within 4 Å", "neighbours_(and_how_many_O_each_metal_has)": "In at 2.04 Å (4 O), In at 2.07 Å (5 O), In at 2.13 Å (5 O)", "from_the_defect_Å": 2.83, "in_the_perfect_film": "In at 2.07 Å (5 O), In at 2.08 Å (5 O), In at 2.11 Å (4 O)", "moved_from_there_Å": 0.14, "initial-state_shift_in_r²SCAN_eV": 0.52, "of_which_the_change_from_the_perfect_film_eV": 0.75, "absorption_in_the_perfect_film": {"cross-section_in_Mb_at_every_0.5_eV_from_528_eV": {"r²SCAN, whole hole": "0.00 0.00 0.00 0.00 0.01 0.05 0.14 0.33 0.58 0.85 1.09 1.08 0.82 0.60 0.57 0.61 0.69 0.67 0.58 0.51 0.46 0.42 0.40 0.45 0.50 0.48 0.44 0.44 0.46 0.44 0.40 0.40 0.45 0.48 0.48 0.50 0.51 0.50 0.45 0.36 0.33", "r²SCAN, half a hole": "0.00 0.00 0.00 0.01 0.04 0.10 0.20 0.35 0.51 0.73 1.01 1.19 1.02 0.79 0.72 0.77 0.90 0.89 0.74 0.63 0.55 0.47 0.49 0.56 0.57 0.53 0.52 0.54 0.54 0.49 0.46 0.50 0.55 0.55 0.55 0.55 0.59 0.58 0.48 0.40 0.38", "LAK, whole hole": "0.00 0.00 0.00 0.00 0.02 0.06 0.17 0.37 0.63 0.88 1.06 1.03 0.80 0.61 0.57 0.61 0.67 0.61 0.51 0.45 0.42 0.40 0.39 0.44 0.49 0.47 0.43 0.43 0.45 0.43 0.40 0.41 0.45 0.48 0.49 0.50 0.51 0.47 0.41 0.34 0.31"}, "peaks_in_eV_(and_Mb)": {"r²SCAN, whole hole": "533.2 (1.12), 536.1 (0.70), 540.1 (0.50), 546.1 (0.51)", "r²SCAN, half a hole": "533.5 (1.19), 536.2 (0.92), 539.8 (0.57), 546.2 (0.60)", "LAK, whole hole": "533.2 (1.08), 536.0 (0.67), 540.1 (0.49), 545.7 (0.51)"}, "edge_eV": {"r²SCAN, whole hole": 531.33, "r²SCAN, half a hole": 531.18, "LAK, whole hole": 531.23}, "mean_energy_eV": {"r²SCAN, whole hole": 538.6, "r²SCAN, half a hole": 538.67, "LAK, whole hole": 538.53}}, "absorption_with_the_defect": {"cross-section_in_Mb_at_every_0.5_eV_from_528_eV": {"r²SCAN, whole hole": "0.00 0.00 0.00 0.00 0.00 0.01 0.06 0.22 0.52 0.93 1.20 1.22 1.01 0.72 0.53 0.46 0.47 0.53 0.60 0.63 0.60 0.56 0.53 0.47 0.39 0.35 0.38 0.44 0.49 0.50 0.46 0.39 0.35 0.34 0.32 0.33 0.37 0.40 0.42 0.44 0.42", "r²SCAN, half a hole": "0.00 0.00 0.00 0.00 0.01 0.04 0.12 0.25 0.50 0.80 1.09 1.26 1.25 1.01 0.73 0.59 0.58 0.66 0.75 0.76 0.71 0.73 0.70 0.58 0.46 0.44 0.48 0.52 0.58 0.60 0.52 0.44 0.41 0.38 0.37 0.41 0.43 0.44 0.48 0.47 0.43", "LAK, whole hole": "0.00 0.00 0.00 0.00 0.00 0.02 0.09 0.28 0.62 1.01 1.20 1.14 0.92 0.67 0.49 0.44 0.46 0.53 0.61 0.61 0.55 0.51 0.49 0.45 0.38 0.35 0.39 0.44 0.47 0.48 0.44 0.39 0.36 0.33 0.32 0.33 0.37 0.39 0.42 0.43 0.41"}, "peaks_in_eV_(and_Mb)": {"r²SCAN, whole hole": "533.3 (1.25), 537.5 (0.63), 542.4 (0.50)", "r²SCAN, half a hole": "533.7 (1.28), 537.3 (0.77), 542.3 (0.61), 547.2 (0.48)", "LAK, whole hole": "533.1 (1.20), 537.2 (0.62), 542.3 (0.48)"}, "edge_eV": {"r²SCAN, whole hole": 531.57, "r²SCAN, half a hole": 531.49, "LAK, whole hole": 531.45}, "mean_energy_eV": {"r²SCAN, whole hole": 538.36, "r²SCAN, half a hole": 538.45, "LAK, whole hole": 538.3}}, "change_from_the_perfect_film_eV": {"edge": {"r²SCAN, whole hole": 0.24, "r²SCAN, half a hole": 0.31, "LAK, whole hole": 0.22}, "mean energy": {"r²SCAN, whole hole": -0.23, "r²SCAN, half a hole": -0.22, "LAK, whole hole": -0.23}}, "run_times": ["r²SCAN ground state, with core levels and field gradients, in VASP, 2 runs (179 to 180 atoms): 506 to 522 s each on 16 vCPUs (Intel Xeon).", "r²SCAN single point with a core hole, and its absorption at that density, in VASP, 2 runs (179 to 180 atoms): 2,234 to 2,696 s each on 16 vCPUs (AMD EPYC, Intel Xeon).", "r²SCAN single point with half a core hole, and its absorption at that density, in VASP, 2 runs (179 to 180 atoms): 1,865 to 2,068 s each on 16 vCPUs (AMD EPYC, Intel Xeon).", "LAK single point with a core hole, and its absorption at that density, in VASP, 2 runs (179 to 180 atoms): 2,887 to 2,998 s each on 16 vCPUs (AMD EPYC, Intel Xeon).", "LAK ground state, with core levels and field gradients, in VASP, 2 runs (179 to 180 atoms): 981 to 1,089 s each on 16 vCPUs (AMD EPYC)."]}